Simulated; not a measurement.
{"material": "amorphous SiO₂/largely crystalline HfO₂ with an oxide layer of 75% Cs and 25% Mg", "family": "dipole layers between amorphous silica and largely crystalline hafnia", "design": {"dopant": "Cs", "codopant": "Mg", "share": 25}, "added_cations_1e14_per_cm2": {"Cs": 5.44, "Mg": 1.81}, "method": "Learned potentials made this structure. NEP89 quenched the two films, and PET-MAD relaxed them, and then, with every mass set to 25 u, melted the middle of the stack at 5000 K, held it at 3200 K for 4.5 ps, cooled it to 1400 K in 9 ps and then to 100 K, and relaxed it. r²SCAN at 500 eV (PAW, Γ point, dipole correction) then relaxed it for up to 12 steps, towards 0.12 eV/Å. Atoms tagged 0 stayed where the potentials put them, and those tagged 2 moved as one body. The undoped stacks' and crystalline oxides' values were calculated beforehand in the DFT code, with the same PAW files. A threshold shift is the vacuum step of a blank, which is the same stack with a layer of HfO₂, less this stack's.", "check_against_measurements": "This method missed its check: for six elements, differences between mean shifts were 0.32 V off, where 0.25 was allowed and predicting no change gives 0.44. That supports a large change's direction, and not its size. The other quantities are unchecked. No measured shift was compared for Cs.", "limits": "There is no silicon channel, gate metal or fixed charge, and the layer was put at the interface by hand. The potentials have no explicit long-range electrostatics. PET-MAD's energies favour large dipoles more than r²SCAN's do, so it probably exaggerates differences between layers. The slab's free faces can set its gap. The melt's height is fixed by an assumed volume for each oxide, which the added thickness mostly repeats.", "note": "This is one small glass. Its step scatters from glass to glass by 0.6 to 1.2 V, depending on the layer, so only the mean of many is a prediction. A state's shares are as the DFT code divides it among the atoms, and another division would give other shares.", "zero_of_the_shifts": "The blank only adds HfO₂ to HfO₂, which should shift nothing, yet its vacuum step lies 0.26 ± 0.05 V from that of the stack with no layer, for an unknown cause. So the zero of these shifts is unsure by about that much, and those from the blank were mostly more negative than the measured ones.", "threshold_shift_of_all_cells_V": {"mean": -1.752, "standard_error": 0.116, "cells": 122, "mean_from_the_stack_with_no_layer": -1.481}, "r2SCAN": {"vacuum_step_hafnia_less_silica_eV": -1.085, "slab_gap_eV": 3.493, "highest_filled_state_shares": {"O": 0.95, "Si": 0.0, "Hf": 0.05, "Cs": 0.0, "Mg": 0.0}, "lowest_empty_state_shares": {"O": 0.47, "Si": 0.0, "Hf": 0.53, "Cs": 0.0, "Mg": 0.0}, "threshold_shift_V": 0.058, "largest_force_left_eV_per_angstrom": 0.104, "dopants": {"Cs": {"effective_coordination_number": 6.01, "oxygen_bond_angstrom": 3.153, "share_of_its_oxygens_on_Si": 0.53, "share_of_its_oxygens_on_Hf": 0.59}, "Mg": {"effective_coordination_number": 3.39, "oxygen_bond_angstrom": 1.936, "share_of_its_oxygens_on_Si": 1.0, "share_of_its_oxygens_on_Hf": 0.0}}, "Si_O_Si_bridges": 43, "oxygens_on_one_Si": 10, "O_O_bonds": 0}, "structure_from_the_learned_potentials": {"cell_angstrom": [10.5, 10.5, 30.0], "elements": "O Si O Si O O O O O O Si O Si O O O O Si O Si O O O Si O O Si O O O O Si Si Si O O Si O Si O O O O O O O Si Si Si O Si O Si Si O Si O O O O Si O Si Si O O O O O O Si O O Hf O O O O O O O Hf O O Hf O O Hf Hf Hf Hf O O O O O Hf O O O O O Hf O Hf Hf Hf O Hf O Hf Hf O O O Hf O Hf Hf O O O O Hf O O O O O O Hf O O Hf O O Hf O O Hf Hf O O O Cs O Cs Cs Mg Cs O O Cs Cs O Mg O", "tags": "1000110001011011010110111001100111110001110011100010011110000100000001001121121222111222111222112121122121211221121121122122122221122211211222111111111111111", "positions_angstrom": [[0.98, 3.549, 10.216], [8.499, 0.38, 6.526], [6.005, 5.307, 8.118], [9.253, 5.872, 7.061], [7.112, 1.8, 12.153], [6.975, 3.577, 10.002], [2.183, 1.842, 8.306], [8.112, 10.235, 7.969], [0.698, 2.908, 6.386], [6.302, 8.924, 9.343], [9.8, 2.844, 7.233], [9.584, 5.415, 10.474], [0.983, 2.092, 9.421], [5.594, 0.103, 7.499], [3.876, 7.715, 14.435], [9.171, 0.195, 11.384], [1.512, 9.627, 7.975], [6.763, 8.286, 10.758], [10.091, 1.973, 8.57], [9.44, 6.909, 9.912], [6.873, 9.579, 11.804], [7.318, 10.379, 5.514], [6.889, 0.88, 9.896], [5.368, 7.408, 15.215], [7.753, 6.52, 16.774], [7.854, 5.862, 6.228], [1.434, 7.113, 6.211], [0.366, 1.074, 13.312], [2.769, 8.344, 9.965], [1.994, 0.681, 5.946], [9.397, 4.352, 7.599], [0.562, 5.15, 14.177], [0.241, 0.41, 11.906], [3.157, 6.596, 13.478], [9.94, 6.256, 14.594], [0.999, 9.422, 11.946], [5.011, 2.874, 6.311], [5.503, 6.865, 6.01], [4.252, 7.87, 6.018], [8.29, 7.71, 10.701], [0.494, 4.613, 12.621], [1.081, 1.034, 10.619], [9.069, 6.907, 8.324], [4.816, 9.271, 5.302], [0.367, 7.575, 10.268], [5.788, 7.106, 11.185], [7.515, 3.314, 11.526], [2.5, 8.381, 8.367], [2.096, 2.129, 6.702], [8.59, 2.023, 6.503], [1.579, 8.189, 11.124], [5.71, 4.23, 5.73], [5.738, 3.947, 8.994], [10.32, 4.183, 11.203], [9.144, 3.112, 11.423], [7.579, 0.48, 11.324], [0.313, 4.093, 15.376], [1.685, 7.072, 7.831], [0.053, 6.23, 6.093], [9.991, 10.393, 6.22], [1.025, 9.971, 6.445], [7.048, 4.361, 12.594], [6.66, 10.376, 8.681], [6.28, 5.552, 6.517], [3.852, 8.416, 7.485], [5.303, 1.534, 5.429], [3.381, 3.003, 6.277], [5.571, 2.79, 7.855], [1.128, 8.597, 5.616], [2.348, 7.215, 12.163], [5.718, 0.02, 5.876], [2.946, 6.941, 5.526], [1.412, 2.324, 20.75], [7.085, 8.072, 17.918], [6.38, 9.184, 22.878], [3.675, 7.507, 20.16], [7.959, 5.052, 21.044], [6.378, 3.937, 22.879], [1.116, 5.822, 21.031], [8.131, 3.611, 24.69], [8.13, 8.862, 24.691], [4.628, 5.051, 23.173], [7.973, 3.973, 16.45], [0.47, 7.924, 19.769], [9.898, 2.159, 20.556], [9.879, 9.185, 22.874], [1.137, 1.169, 24.638], [8.129, 10.3, 23.164], [9.385, 5.349, 16.39], [6.482, 3.673, 20.672], [9.773, 5.886, 19.99], [9.882, 1.21, 22.683], [4.631, 1.169, 24.637], [2.876, 3.938, 22.88], [4.915, 2.201, 20.336], [6.243, 0.712, 18.401], [4.631, 10.299, 23.165], [3.168, 1.214, 18.513], [1.127, 3.609, 24.698], [5.116, 3.183, 16.547], [7.739, 2.117, 20.603], [6.38, 6.461, 22.688], [2.879, 7.715, 24.269], [5.902, 6.368, 18.633], [2.879, 2.462, 24.265], [5.612, 6.987, 20.452], [9.88, 2.464, 24.266], [4.202, 5.614, 12.743], [9.458, 9.287, 19.602], [1.125, 8.862, 24.692], [1.129, 5.05, 23.172], [6.271, 4.867, 17.039], [8.371, 7.398, 19.632], [2.882, 1.215, 22.677], [8.172, 10.051, 21.02], [2.002, 7.743, 21.07], [4.625, 3.609, 24.693], [2.831, 1.001, 20.519], [4.953, 2.122, 18.221], [9.882, 3.934, 22.878], [8.122, 1.172, 24.635], [5.05, 5.967, 15.903], [1.136, 6.422, 24.641], [1.128, 10.301, 23.164], [4.53, 10.31, 21.111], [2.884, 6.465, 22.685], [2.878, 9.189, 22.883], [9.879, 6.461, 22.688], [8.131, 6.421, 24.643], [1.578, 9.927, 21.004], [6.365, 0.342, 20.381], [6.378, 1.212, 22.679], [4.631, 8.859, 24.691], [6.38, 7.713, 24.27], [4.94, 5.111, 21.06], [9.891, 3.879, 19.68], [9.88, 7.717, 24.267], [5.719, 8.501, 16.392], [10.086, 0.692, 19.28], [6.377, 2.464, 24.263], [8.131, 5.051, 23.17], [4.63, 6.418, 24.647], [6.152, 8.826, 19.646], [6.154, 3.79, 18.751], [7.172, 1.635, 15.095], [8.648, 9.295, 17.794], [8.937, 8.786, 14.165], [2.945, 8.631, 17.434], [6.176, 5.991, 12.821], [2.519, 4.512, 18.9], [2.056, 5.793, 14.34], [4.465, 4.318, 9.911], [0.505, 1.459, 16.382], [3.356, 2.676, 12.365], [10.303, 5.844, 18.029], [4.246, 6.005, 10.778], [6.506, 7.324, 14.111]]}, "structure_after_r2SCAN": {"cell_angstrom": [10.5, 10.5, 30.0], "elements": "O Si O Si O O O O O O Si O Si O O O O Si O Si O O O Si O O Si O O O O Si Si Si O O Si O Si O O O O O O O Si Si Si O Si O Si Si O Si O O O O Si O Si Si O O O O O O Si O O Hf O O O O O O O Hf O O Hf O O Hf Hf Hf Hf O O O O O Hf O O O O O Hf O Hf Hf Hf O Hf O Hf Hf O O O Hf O Hf Hf O O O O Hf O O O O O O Hf O O Hf O O Hf O O Hf Hf O O O Cs O Cs Cs Mg Cs O O Cs Cs O Mg O", "tags": "1000110001011011010110111001100111110001110011100010011110000100000001001121121222111222111222112121122121211221121121122122122221122211211222111111111111111", "positions_angstrom": [[1.0, 3.556, 10.141], [8.499, 0.38, 6.526], [6.005, 5.307, 8.118], [9.253, 5.872, 7.061], [7.151, 1.778, 12.155], [6.974, 3.562, 9.989], [2.183, 1.842, 8.306], [8.112, 10.235, 7.969], [0.698, 2.908, 6.386], [6.296, 8.922, 9.314], [9.8, 2.844, 7.233], [9.656, 5.447, 10.486], [0.987, 2.085, 9.406], [5.594, 0.103, 7.499], [3.727, 7.72, 14.192], [9.158, 0.129, 11.342], [1.512, 9.627, 7.975], [6.688, 8.261, 10.737], [10.091, 1.973, 8.57], [9.399, 6.92, 9.911], [6.826, 9.564, 11.773], [7.318, 10.379, 5.514], [6.881, 0.879, 9.893], [5.213, 7.351, 14.93], [7.469, 6.275, 16.422], [7.854, 5.862, 6.228], [1.434, 7.113, 6.211], [0.332, 1.073, 13.261], [2.746, 8.338, 9.966], [1.994, 0.681, 5.946], [9.397, 4.352, 7.599], [0.511, 5.029, 14.092], [0.22, 0.389, 11.866], [3.028, 6.505, 13.356], [9.809, 6.078, 14.382], [1.01, 9.421, 11.956], [5.011, 2.874, 6.311], [5.503, 6.865, 6.01], [4.252, 7.87, 6.018], [8.199, 7.631, 10.715], [0.569, 4.487, 12.548], [1.061, 1.019, 10.594], [9.069, 6.907, 8.324], [4.816, 9.271, 5.302], [0.275, 7.711, 10.192], [5.667, 7.092, 11.077], [7.535, 3.287, 11.507], [2.5, 8.381, 8.367], [2.096, 2.129, 6.702], [8.59, 2.023, 6.503], [1.516, 8.188, 11.084], [5.71, 4.23, 5.73], [5.738, 3.947, 8.994], [10.345, 4.153, 11.141], [9.157, 3.095, 11.336], [7.569, 0.455, 11.312], [0.229, 3.953, 15.261], [1.685, 7.072, 7.831], [0.053, 6.23, 6.093], [9.991, 10.393, 6.22], [1.025, 9.971, 6.445], [7.084, 4.369, 12.546], [6.66, 10.376, 8.681], [6.28, 5.552, 6.517], [3.852, 8.416, 7.485], [5.303, 1.534, 5.429], [3.381, 3.003, 6.277], [5.571, 2.79, 7.855], [1.128, 8.597, 5.616], [2.161, 7.077, 12.059], [5.718, 0.02, 5.876], [2.946, 6.941, 5.526], [0.998, 2.085, 20.385], [6.843, 7.8, 17.62], [5.967, 8.919, 22.463], [3.307, 7.227, 19.738], [7.525, 4.81, 20.634], [5.965, 3.672, 22.464], [0.742, 5.544, 20.644], [7.718, 3.346, 24.275], [7.717, 8.598, 24.276], [4.215, 4.787, 22.758], [7.669, 3.706, 16.075], [0.12, 7.65, 19.41], [9.478, 1.931, 20.191], [9.466, 8.92, 22.46], [0.724, 0.904, 24.223], [7.716, 10.035, 22.75], [9.083, 5.095, 16.078], [6.058, 3.411, 20.268], [9.392, 5.644, 19.674], [9.469, 0.946, 22.269], [4.218, 0.904, 24.222], [2.463, 3.674, 22.465], [4.483, 1.956, 19.938], [5.799, 0.502, 17.995], [4.217, 10.034, 22.751], [2.732, 1.029, 18.107], [0.714, 3.344, 24.283], [4.756, 2.965, 16.127], [7.319, 1.863, 20.194], [5.966, 6.197, 22.273], [2.466, 7.45, 23.855], [5.619, 6.094, 18.258], [2.466, 2.197, 23.85], [5.262, 6.711, 20.056], [9.466, 2.2, 23.851], [4.079, 5.545, 12.609], [9.16, 9.067, 19.299], [0.712, 8.597, 24.277], [0.716, 4.785, 22.758], [5.97, 4.614, 16.629], [8.021, 7.198, 19.344], [2.469, 0.95, 22.263], [7.767, 9.814, 20.622], [1.662, 7.47, 20.672], [4.212, 3.344, 24.279], [2.417, 0.79, 20.119], [4.529, 1.929, 17.828], [9.469, 3.669, 22.464], [7.709, 0.907, 24.22], [4.886, 5.84, 15.461], [0.722, 6.157, 24.227], [0.715, 10.036, 22.75], [4.108, 10.056, 20.694], [2.471, 6.2, 22.27], [2.465, 8.925, 22.468], [9.466, 6.196, 22.273], [7.718, 6.156, 24.228], [1.161, 9.685, 20.59], [5.95, 0.077, 19.967], [5.964, 0.947, 22.264], [4.217, 8.594, 24.276], [5.967, 7.448, 23.855], [4.526, 4.857, 20.65], [9.488, 3.64, 19.305], [9.466, 7.452, 23.852], [5.494, 8.38, 16.157], [9.695, 0.48, 18.914], [5.964, 2.199, 23.848], [7.718, 4.786, 22.755], [4.216, 6.154, 24.232], [5.77, 8.569, 19.26], [5.772, 3.539, 18.342], [6.912, 1.069, 15.169], [8.385, 9.045, 17.475], [8.911, 8.628, 14.014], [2.685, 8.49, 17.08], [6.065, 5.919, 12.68], [2.029, 4.305, 18.355], [1.974, 5.732, 14.314], [4.443, 4.288, 9.875], [0.272, 1.262, 16.166], [3.341, 2.611, 12.586], [9.924, 5.629, 17.727], [4.123, 5.984, 10.674], [6.373, 7.373, 13.85]]}, "run_times": ["melt and quench of 2 cells with the learned potential PET-MAD, 64 runs (157 atoms): 2,923 to 5,324 s each on 4 vCPUs (AMD EPYC, Intel Xeon).", "r²SCAN relaxation, 126 runs (157 atoms): 111 to 1,093 s each on 16 vCPUs (AMD EPYC, Intel Xeon).", "HSE06 single point, 4 runs (157 atoms): 379 to 848 s each on 16 vCPUs (AMD EPYC, Intel Xeon)."]}